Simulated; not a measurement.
{"formula": "Mo2Ga2Al7", "space_group": "C2/m", "property": "relaxed structure and formation energy", "method": {"name": "r²SCAN", "program": "dft", "known_error": "On alloys and other crystals with few anions or none in our tests, it missed measured formation enthalpies by 0.05 eV per atom and volumes by 1.5% on average. Its competing phases and elements may have used any of our builds. Put on one zero, their energies agreed within 0.13 meV per atom in nine of ten, but about one magnetic run in fifty ended in another state."}, "notes": ["A learned potential took the relaxation's first steps, and DFT finished it. No distortion of lower symmetry was looked for, except any that an order of spins or orbitals brings, so the crystal may be unstable against one.", "The hull is built from a list of measured and predicted phases of these elements, in the same method. Most of those were relaxed by a learned potential and then loosely by DFT, which in a few left the potential's cell as it was.", "In our tests the cohesive energies of 22 transition metals missed by 0.4 eV per atom on average, and a compound carries its elements' errors in proportion.", "The states at the Fermi level are averaged over about 0.1 eV.", "A label such as Al1 counts that element's sites, in the structure's order.", "The formation energy is relative to bcc Mo, α-Ga and fcc Al.", "Our list of phases has no other structure of this formula, so none was compared."], "values": {"formation_energy_eV_per_atom": -0.175, "energy_above_hull_meV_per_atom": 91, "cohesive_energy_eV_per_atom": 4.0, "band_gap_eV": 0.0, "states_at_fermi_level_per_eV_per_atom": 0.26, "unenhanced_sommerfeld_coefficient_mJ_per_K2_per_mol_of_atoms": 0.61, "density_g_per_cm3": 4.92, "volume_Å3_per_atom": 15.95, "magnetic_order": "none", "dimensions_of_bonding": 3, "is_polar": false, "nearest_neighbours_Å": {"Ga–Al": 2.58, "Mo–Al": 2.59}, "neighbours": {"Mo": "9 Al at 2.59 to 2.86 Å and 2 Ga at 2.66 Å", "Ga": "8 Al at 2.58 to 2.97 Å and 2 Mo at 2.66 Å", "Al1": "2 Mo at 2.59 Å and 10 Al (4 at 2.84, 2 at 3.00 and 4 at 3.14 Å) [distorted icosahedron]", "Al2": "2 Mo at 2.60 and 2.86 Å, 4 Ga (2 at 2.63 and 2 at 2.78 Å) and 4 Al (2 at 2.70, 1 at 2.97 and 1 at 3.00 Å)", "Al3": "2 Ga at 2.58 and 2.97 Å, 7 Al at 2.63 to 3.26 Å and 3 Mo (2 at 2.73 and 1 at 2.82 Å)"}, "shortest_distances_of_other_pairs_Å": {"Mo–Mo": 3.45, "Ga–Ga": 3.51}, "lowest_mixture_of_other_formulas": [{"formula": "MoAl3", "space_group": "C2/m", "share_of_atoms": 0.545, "formation_energy_eV_per_atom": -0.355, "structure_is_from": "the Materials Project"}, {"formula": "MoAl5", "space_group": "P6_322", "share_of_atoms": 0.273, "formation_energy_eV_per_atom": -0.266, "structure_is_from": "the Materials Project"}, {"formula": "Ga", "share_of_atoms": 0.182}], "energy_above_that_mixture_meV_per_atom": 91}, "structure": {"cell": {"a": 6.999, "b": 8.189, "c": 6.518, "beta": 110.03}, "sites": [["Mo", "4i", 0.3902, 0, 0.6997], ["Ga", "4g", 0, 0.2657, 0], ["Al", "2c", 0, 0, 0.5], ["Al", "4i", 0.2079, 0, 0.9867], ["Al", "8j", 0.1901, 0.3038, 0.6586]], "relaxed_in": "r²SCAN", "before_relaxation": {"source": "a calculated one from the Alexandria database", "space_group": "C2/m", "cell": {"a": 7.049, "b": 8.236, "c": 6.558, "beta": 109.88}, "sites": [["Mo", "4i", 0.3887, 0, 0.6978], ["Ga", "4g", 0, 0.266, 0], ["Al", "2c", 0, 0, 0.5], ["Al", "4i", 0.2062, 0, 0.9848], ["Al", "8j", 0.1912, 0.3057, 0.6588]]}}, "notes_on_the_results": {"notes": ["No lower state came from starting with parallel or opposed spins."]}, "run_times": {"relaxation_and_ground_state": ["The learned potential PET-MAD, first guess at the structure, which DFT may not use (11 atoms): 11 s on 4 vCPUs (AMD EPYC).", "r²SCAN single point, 4 runs (11 atoms): from 10 s (200 k-points, light settings) to 12 s (63 k-points, spin-polarised) on 4 vCPUs (AMD EPYC), summing to 44 s.", "r²SCAN single point, 8 runs: from 7 s (11 atoms, 504 k-points) to 14 s (11 atoms, 245 k-points, spin-polarised, light settings) on 16 vCPUs (AMD EPYC), summing to 85 s.", "r²SCAN relaxation (11 atoms, 245 k-points, 7 steps): 9 s on 16 vCPUs (AMD EPYC).", "r²SCAN single point with band energies (11 atoms, 294 k-points, bands at 347 k-points): 12 s on 16 vCPUs (AMD EPYC).", "Together these used 32 vCPU-minutes."]}}